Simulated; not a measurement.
{"formula": "Ag2CdSnS4", "space_group": "I-42m", "property": "point defect", "of": {"defect": "Sr on Ag's site"}, "method": {"name": "HSE06 supercell at one k-point, with the atoms held where r²SCAN+rVV10 left them after a search in PBEsol, and corrected for its size", "program": "VASP 6.6.1, with our DFT code for the band gap and the permittivities, and pydefect 0.10.1 for the correction", "known_error": "Twenty donors' levels were 0.13 eV from measured ones on average, but the eight deeper than 0.1 eV were 0.3 off and the worst 1.2."}, "notes": ["Charges from +1 to −1 were calculated, in a supercell of 48 atoms whose images lie 10.8 Å apart. There, at one mean-value k-point, away from Γ, VASP relaxed nine defect structures with PBEsol, and then, with r²SCAN+rVV10, the best at each charge that the defect held. A relaxation stops, often at its first step in the second functional, once it is predicted to gain under 4 meV more in the first or 8 meV in the second, and that gain is counted. One that runs out of steps may have up to 50 meV left. The size correction (after Kumagai and Oba) uses a static permittivity of 9.0 to 10.2 by axis.", "Only the nearest neighbours are listed, so longer bonds may be left out.", "A shallow level's depth isn't the hybrid's own, since the model takes its mass and permittivity from the study in r²SCAN.", "The remaining notes are on the crystal's structure and ground state.", "r²SCAN+rVV10 puts Cu's and Ag's filled d levels too high, so such a compound's gap is typically 0.6 to 1.1 eV too narrow, and can close."], "caution": "Some of these results are doubtful; see the notes after them.", "structure": {"cell": {"a": 5.705, "c": 11.887}, "sites": [["Ag", "4d", 0, 0.5, 0.25], ["Cd", "2a", 0, 0, 0], ["Sn", "2b", 0, 0, 0.5], ["S", "8i", 0.24, 0.24, 0.3784]], "relaxed_in": "r²SCAN+rVV10", "starting_structure": "a calculated one from the Alexandria database"}, "values": {"host_band_gap_eV": 1.31, "stable_charges": [1, 0], "transition_levels": [{"charges": "+1/0", "above_valence_band_eV": 1.29, "below_conduction_band_eV": 0.02, "kind": "shallow donor"}]}, "ground_state": {"method": "r²SCAN+rVV10", "program": "our DFT code", "energy_above_hull_meV_per_atom": 13, "magnetic_order": "none"}, "notes_on_the_results": {"notes": ["VASP then ran HSE06 on three of the defect's structures and on the perfect cell, with the atoms held. Those are the states that were stable in r²SCAN or might become so, and the hybrid hasn't tested any other charge. The valence-band top is the perfect cell's highest level, moved by r²SCAN's step from its k-point to the true top, and the gap of 1.3 eV is HSE06's by our DFT code. These values leave out spin–orbit coupling, which narrows the ground state's gap by 0.03 eV.", "As the Fermi level rises through the gap, the defect's charge goes from +1 to 0. (+1/0) is shallow: no deeper state of its electron was found, and a hydrogen-like model with a calculated band mass of 0.15 free-electron masses binds it by roughly 0.021 eV. No negative state was found to be stable in the gap (though the crossing (+1/−1) lies only 0.33 eV inside the conduction band).", "Counting from the valence-band top, the study from r²SCAN+rVV10's energies, in the same gap, has (+1/0) shallow, about 0.021 eV from the conduction-band bottom by a hydrogen-like model.", "At a charge of +1, it has 4 S at 2.80 Å, where Ag had 4 S at 2.53 Å.", "In HSE06 some of the charge is in a band at a charge of 0, so that state is left out.", "These further numbers aren't settled. A state at a charge of 0 isn't counted, since some of the charge is in a band. If it is counted, then by HSE06's own states, at +1, 0 and −1, (+1/0) lies 0.67 eV inside the conduction band. The energy of so spread an electron depends on the cell. At its one k-point, the perfect crystal's lowest empty level lies 0.96 eV above the conduction-band bottom, and the electron gains up to 0.11 eV by exchange with itself.", "The remaining notes are on the crystal's structure and ground state.", "Another structure of this formula, one from OQMD in space group Pc, lies 7 meV per atom below the crystal."]}, "run_times": {"this_property": ["Our DFT code, r²SCAN single point, 2 runs (8 atoms): 8 s (75 k-points) and 12 s (200 k-points) on 4 vCPUs (AMD EPYC).", "Our DFT code, r²SCAN single point with band energies, 3 runs (8 atoms): from 11 s (5×5×5 k-mesh, bands at 4 k-points) to 25 s (147 k-points, bands at 70 k-points) on 4 vCPUs (AMD EPYC), summing to 48 s.", "Our DFT code, HSE06 single point with band energies (8 atoms, 75 k-points, bands at 1 k-point): 40 s on 16 vCPUs (AMD EPYC).", "Our DFT code, r²SCAN DFPT Γ-point phonons, permittivity and Born charges with their ground state (8 atoms, 200 k-points, 600-point k-mesh for the density and further k-points of its own for the field's response): 59 s on 16 vCPUs (AMD EPYC).", "pydefect, finite-size charge corrections, 16 runs: 2 to 4 s each on 4 vCPUs (AMD EPYC), summing to 45 s.", "Its runs, timed or not, include those on the perfect crystal, and the semilocal search for the defect's structures."]}}